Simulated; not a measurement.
{"material": "amorphous SiO₂/largely crystalline HfO₂ with an oxide layer of 75% P and 25% Pr", "family": "dipole layers between amorphous silica and largely crystalline hafnia", "design": {"dopant": "P", "codopant": "Pr", "share": 25}, "added_cations_1e14_per_cm2": {"P": 5.44, "Pr": 1.81}, "method": "Learned potentials made this structure. NEP89 quenched the two films, and PET-MAD relaxed them, and then, with every mass set to 25 u, melted the middle of the stack at 5000 K, held it at 3200 K for 4.5 ps, cooled it to 1400 K in 9 ps and then to 100 K, and relaxed it. r²SCAN in our DFT code at 500 eV (PAW, Γ point, dipole correction) then relaxed it for up to 12 steps, towards 0.12 eV/Å. Atoms tagged 0 stayed where the potentials put them, and those tagged 2 moved as one body. The undoped stacks' and crystalline oxides' values were calculated beforehand in our DFT code, with the same PAW files. A threshold shift is the vacuum step of a blank, which is the same stack with a layer of HfO₂, less this stack's. The learned potential is poor for open 4f shells, so it melted La in place of Pr, and only the DFT relaxation tells the two apart. There Pr is trivalent, with its 4f electrons held in the core, so their levels are left out of the gap. In trials with P alone, no chain of bonds joined the silica to the hafnia in 3 of 16 cells. The shift of such a cell is that of two separate faces with the oxide between them, and not of a bonded gate stack.", "check_against_measurements": "This method missed its check: for six elements, differences between mean shifts were 0.32 V off, where 0.25 was allowed and predicting no change gives 0.44. That supports a large change's direction, and not its size. The other quantities are unchecked. No measured shift was compared for P. No measured shift was compared for Pr.", "limits": "There is no silicon channel, gate metal or fixed charge, and the layer was put at the interface by hand. The potentials have no explicit long-range electrostatics. PET-MAD's energies favour large dipoles more than r²SCAN's do, so it probably exaggerates differences between layers. The slab's free faces can set its gap. The melt's height is fixed by an assumed volume for each oxide, which the added thickness mostly repeats.", "note": "This is one small glass. Its step scatters from glass to glass by 0.6 to 1.2 V, depending on the layer, so only the mean of many is a prediction. A state's shares are as our DFT code divides it among the atoms, and another division would give other shares.", "caution": "Some of these results are doubtful; see the notes after them.", "zero_of_the_shifts": "The blank only adds HfO₂ to HfO₂, which should shift nothing, yet its vacuum step lies 0.26 ± 0.05 V from that of the stack with no layer, for an unknown cause. So the zero of these shifts is unsure by about that much, and those from the blank were mostly more negative than the measured ones.", "threshold_shift_of_all_cells_V": {"mean": -0.481, "standard_error": 0.098, "cells": 127, "mean_from_the_stack_with_no_layer": -0.208}, "r2SCAN": {"vacuum_step_hafnia_less_silica_eV": -3.21, "slab_gap_eV": 3.187, "highest_filled_state_shares": {"O": 0.96, "Si": 0.03, "Hf": 0.0, "Pr": 0.01, "P": 0.0}, "lowest_empty_state_shares": {"O": 0.4, "Si": 0.0, "Hf": 0.6, "Pr": 0.0, "P": 0.0}, "threshold_shift_V": 1.919, "largest_force_left_eV_per_angstrom": 0.071, "dopants": {"P": {"effective_coordination_number": 3.8, "oxygen_bond_angstrom": 1.535, "share_of_its_oxygens_on_Si": 0.0, "share_of_its_oxygens_on_Hf": 0.62}, "Pr": {"effective_coordination_number": 4.26, "oxygen_bond_angstrom": 2.352, "share_of_its_oxygens_on_Si": 0.2, "share_of_its_oxygens_on_Hf": 0.2}}, "Si_O_Si_bridges": 47, "oxygens_on_one_Si": 2, "O_O_bonds": 0}, "structure_from_the_learned_potentials": {"cell_angstrom": [10.5, 10.5, 30.0], "elements": "O Si O Si O O O Si Si Si Si O O O O O O O Si O O O O O O O O Si Si O O O Si Si Si Si O O O O O Si O Si Si O O Si O O O Si Si Si O O Si O O O O O O O O O O Si Si O O Si O O O Hf Hf O O O O Hf Hf O O Hf O O O Hf Hf O Hf O O O O O O Hf Hf Hf O Hf Hf O O O O O O O O O Hf Hf Hf O O O O Hf Hf O O O Hf O O Hf O Hf Hf O Hf O O O O Hf O O O O Pr O O O P O O O P O O O O O P O P O P Pr O O O P O O", "tags": "00011100100010000111001100100010110000110000111000011111110011111011111012211122112222122111112111222211121111111112222122222211112121212212222211111111111111111111111111", "positions_angstrom": [[5.39, 8.342, 5.724], [2.246, 3.444, 5.808], [2.34, 6.485, 7.792], [2.446, 8.923, 11.405], [8.938, 5.416, 10.453], [6.174, 9.213, 19.133], [1.194, 2.421, 5.09], [0.856, 8.887, 6.306], [7.66, 4.576, 9.955], [4.861, 2.137, 6.422], [2.404, 6.354, 6.163], [0.125, 1.775, 7.415], [9.815, 9.382, 10.138], [1.341, 10.381, 5.869], [5.27, 7.155, 8.039], [6.27, 3.005, 6.434], [5.158, 4.375, 8.283], [3.006, 4.019, 9.709], [1.773, 1.298, 11.057], [5.7, 6.809, 12.524], [3.773, 2.955, 5.515], [7.704, 4.504, 8.318], [7.188, 1.461, 12.613], [4.113, 4.754, 12.09], [3.962, 6.274, 5.794], [1.108, 8.76, 7.904], [2.43, 8.042, 10.046], [6.443, 4.4, 7.287], [5.823, 9.786, 6.338], [7.312, 9.922, 5.749], [7.505, 0.009, 10.385], [1.628, 7.661, 5.568], [5.681, 5.262, 12.016], [7.657, 3.012, 12.36], [0.986, 2.712, 8.395], [5.941, 8.342, 8.895], [6.418, 5.698, 6.295], [5.719, 9.681, 7.966], [2.726, 10.491, 11.078], [8.862, 9.858, 12.531], [4.353, 1.982, 7.973], [0.433, 1.247, 5.912], [5.031, 0.62, 5.864], [8.786, 10.09, 6.301], [10.226, 9.839, 11.656], [5.267, 8.37, 10.342], [3.67, 8.448, 12.361], [1.553, 7.498, 8.805], [9.752, 8.802, 6.038], [9.444, 0.815, 5.45], [1.853, 4.984, 5.473], [3.511, 3.542, 11.213], [0.02, 5.191, 10.086], [5.248, 8.27, 11.962], [0.952, 8.846, 12.108], [0.34, 0.854, 11.671], [7.412, 10.471, 12.026], [4.771, 2.7, 10.507], [0.121, 3.906, 9.042], [8.699, 10.322, 7.917], [7.567, 8.247, 9.073], [6.319, 5.33, 10.513], [6.542, 4.159, 12.84], [0.348, 6.59, 9.335], [1.598, 1.728, 9.515], [2.088, 3.343, 7.407], [0.761, 5.065, 11.502], [8.414, 9.625, 9.348], [4.301, 3.232, 9.011], [7.752, 3.145, 10.716], [6.225, 9.454, 12.504], [5.295, 6.881, 6.438], [5.988, 6.407, 15.81], [7.78, 0.502, 24.906], [7.452, 9.252, 23.092], [4.663, 5.804, 20.789], [7.477, 7.599, 19.371], [0.807, 2.35, 19.304], [10.221, 0.507, 24.855], [4.924, 9.259, 22.896], [0.892, 7.396, 21.23], [4.668, 2.15, 20.712], [1.09, 4.002, 23.381], [2.529, 4.001, 24.908], [4.971, 7.507, 24.854], [8.926, 5.752, 24.481], [8.416, 5.757, 19.352], [7.78, 4.002, 24.91], [2.203, 2.252, 23.093], [10.043, 2.269, 20.813], [4.75, 5.785, 17.294], [1.444, 9.164, 19.57], [2.078, 3.957, 19.473], [3.384, 5.591, 18.919], [2.53, 0.501, 24.907], [3.889, 4.131, 16.317], [7.779, 7.206, 17.251], [0.71, 0.498, 21.202], [7.452, 2.254, 23.094], [3.675, 5.752, 24.482], [3.676, 9.251, 24.481], [6.34, 4.004, 23.382], [6.053, 2.336, 19.308], [9.862, 5.689, 20.782], [10.323, 9.069, 20.807], [2.202, 9.252, 23.093], [3.636, 7.602, 20.629], [5.886, 6.018, 19.138], [8.312, 3.257, 17.885], [0.794, 3.978, 21.249], [3.581, 0.268, 20.495], [6.072, 4.17, 21.206], [0.821, 5.698, 19.405], [3.14, 10.266, 17.646], [7.174, 4.131, 19.484], [1.089, 0.502, 23.382], [8.926, 2.253, 24.483], [10.221, 4.008, 24.852], [10.175, 2.259, 22.897], [0.805, 7.127, 14.893], [7.781, 7.502, 24.907], [1.09, 7.502, 23.379], [8.926, 9.252, 24.482], [2.53, 7.501, 24.905], [10.174, 9.262, 22.896], [10.174, 5.761, 22.896], [5.007, 9.309, 20.777], [8.881, 7.592, 20.925], [0.219, 0.265, 17.94], [2.084, 7.285, 19.325], [2.202, 5.751, 23.093], [1.983, 0.638, 19.182], [6.34, 7.502, 23.381], [5.979, 0.525, 21.327], [6.339, 0.502, 23.381], [8.972, 0.885, 19.684], [7.453, 5.752, 23.095], [10.221, 7.507, 24.852], [6.173, 7.501, 21.21], [3.675, 2.251, 24.483], [4.925, 2.258, 22.899], [4.97, 4.006, 24.854], [4.971, 0.504, 24.853], [4.924, 5.761, 22.898], [6.103, 0.801, 17.487], [2.708, 8.602, 15.733], [8.052, 4.894, 15.957], [2.447, 2.531, 11.899], [7.544, 6.515, 15.903], [8.309, 6.935, 14.711], [1.63, 4.13, 17.354], [1.686, 4.229, 14.825], [2.399, 4.477, 16.105], [1.19, 7.544, 17.417], [2.774, 6.14, 16.12], [8.751, 3.79, 20.773], [6.208, 4.304, 17.481], [9.163, 9.08, 19.003], [9.295, 0.042, 18.392], [5.003, 9.588, 16.178], [3.755, 9.11, 16.847], [9.006, 3.425, 13.114], [1.715, 7.377, 16.017], [10.262, 5.2, 13.518], [3.291, 2.288, 19.095], [8.261, 0.203, 17.316], [3.553, 4.037, 20.932], [7.423, 3.664, 16.706], [6.951, 2.509, 15.886], [3.942, 7.862, 17.758]]}, "structure_after_r2SCAN": {"cell_angstrom": [10.5, 10.5, 30.0], "elements": "O Si O Si O O O Si Si Si Si O O O O O O O Si O O O O O O O O Si Si O O O Si Si Si Si O O O O O Si O Si Si O O Si O O O Si Si Si O O Si O O O O O O O O O O Si Si O O Si O O O Hf Hf O O O O Hf Hf O O Hf O O O Hf Hf O Hf O O O O O O Hf Hf Hf O Hf Hf O O O O O O O O O Hf Hf Hf O O O O Hf Hf O O O Hf O O Hf O Hf Hf O Hf O O O O Hf O O O O Pr O O O P O O O P O O O O O P O P O P Pr O O O P O O", "tags": "00011100100010000111001100100010110000110000111000011111110011111011111012211122112222122111112111222211121111111112222122222211112121212212222211111111111111111111111111", "positions_angstrom": [[5.39, 8.342, 5.724], [2.246, 3.444, 5.808], [2.34, 6.485, 7.792], [2.444, 8.911, 11.406], [8.965, 5.358, 10.485], [6.642, 8.483, 18.822], [1.194, 2.421, 5.09], [0.856, 8.887, 6.306], [7.675, 4.555, 9.948], [4.861, 2.137, 6.422], [2.404, 6.354, 6.163], [0.125, 1.775, 7.415], [9.812, 9.37, 10.138], [1.341, 10.381, 5.869], [5.27, 7.155, 8.039], [6.27, 3.005, 6.434], [5.158, 4.375, 8.283], [3.031, 4.013, 9.711], [1.785, 1.278, 11.031], [5.694, 6.767, 12.547], [3.773, 2.955, 5.515], [7.704, 4.504, 8.318], [7.066, 1.404, 12.553], [4.144, 4.7, 12.114], [3.962, 6.274, 5.794], [1.108, 8.76, 7.904], [2.424, 8.017, 10.059], [6.443, 4.4, 7.287], [5.823, 9.786, 6.338], [7.312, 9.922, 5.749], [7.488, -0.036, 10.369], [1.628, 7.661, 5.568], [5.708, 5.222, 12.017], [7.628, 2.921, 12.289], [0.986, 2.712, 8.395], [5.941, 8.342, 8.895], [6.418, 5.698, 6.295], [5.719, 9.681, 7.966], [2.736, 10.472, 11.063], [8.858, 9.876, 12.525], [4.353, 1.982, 7.973], [0.433, 1.247, 5.912], [5.031, 0.62, 5.864], [8.786, 10.09, 6.301], [10.224, 9.844, 11.646], [5.274, 8.34, 10.348], [3.67, 8.428, 12.36], [1.553, 7.498, 8.805], [9.752, 8.802, 6.038], [9.444, 0.815, 5.45], [1.853, 4.984, 5.473], [3.53, 3.517, 11.202], [0.034, 5.194, 10.053], [5.244, 8.223, 11.959], [0.954, 8.864, 12.117], [0.347, 0.855, 11.65], [7.388, 10.424, 11.998], [4.791, 2.68, 10.504], [0.121, 3.906, 9.042], [8.699, 10.322, 7.917], [7.57, 8.226, 9.059], [6.346, 5.318, 10.523], [6.585, 4.112, 12.829], [0.323, 6.606, 9.321], [1.614, 1.723, 9.501], [2.088, 3.343, 7.407], [0.875, 5.018, 11.404], [8.417, 9.601, 9.332], [4.32, 3.222, 9.011], [7.713, 3.097, 10.657], [6.237, 9.387, 12.52], [5.295, 6.881, 6.438], [6.423, 5.777, 15.586], [8.23, -0.262, 24.59], [7.902, 8.488, 22.776], [5.133, 5.051, 20.467], [7.943, 6.872, 19.072], [1.276, 1.607, 18.994], [10.67, -0.258, 24.539], [5.373, 8.494, 22.58], [1.36, 6.636, 20.927], [5.153, 1.396, 20.375], [1.539, 3.237, 23.065], [2.979, 3.236, 24.592], [5.42, 6.742, 24.538], [9.375, 4.988, 24.165], [8.864, 5.017, 19.052], [8.23, 3.237, 24.594], [2.652, 1.487, 22.778], [10.502, 1.522, 20.487], [5.166, 5.051, 16.976], [1.953, 8.425, 19.308], [2.543, 3.208, 19.167], [3.854, 4.851, 18.631], [2.98, -0.264, 24.591], [4.283, 3.456, 15.926], [8.271, 6.536, 16.987], [1.139, -0.251, 20.891], [7.902, 1.489, 22.778], [4.124, 4.987, 24.166], [4.125, 8.486, 24.165], [6.789, 3.239, 23.067], [6.511, 1.566, 18.948], [10.322, 4.936, 20.46], [10.804, 8.315, 20.495], [2.652, 8.488, 22.777], [4.115, 6.848, 20.334], [6.348, 5.27, 18.814], [8.762, 2.56, 17.536], [1.251, 3.222, 20.942], [4.054, -0.476, 20.194], [6.542, 3.396, 20.881], [1.285, 4.959, 19.1], [3.652, 9.569, 17.359], [7.633, 3.384, 19.151], [1.538, -0.262, 23.066], [9.376, 1.488, 24.167], [10.67, 3.243, 24.536], [10.624, 1.495, 22.581], [1.211, 6.567, 14.654], [8.23, 6.737, 24.591], [1.539, 6.738, 23.063], [9.375, 8.487, 24.166], [2.979, 6.736, 24.59], [10.623, 8.497, 22.58], [10.623, 4.996, 22.58], [5.472, 8.562, 20.452], [9.366, 6.839, 20.612], [0.712, -0.492, 17.661], [2.558, 6.544, 19.026], [2.652, 4.986, 22.777], [2.461, -0.105, 18.863], [6.789, 6.738, 23.066], [6.457, -0.232, 21.017], [6.788, -0.263, 23.065], [9.407, 0.238, 19.295], [7.902, 4.987, 22.779], [10.67, 6.743, 24.536], [6.647, 6.749, 20.899], [4.124, 1.487, 24.167], [5.374, 1.493, 22.583], [5.42, 3.242, 24.538], [5.42, -0.261, 24.538], [5.373, 4.996, 22.582], [6.641, 0.08, 17.069], [3.185, 7.924, 15.472], [8.475, 4.254, 15.693], [2.464, 2.502, 11.885], [7.975, 5.862, 15.648], [8.72, 6.307, 14.453], [2.096, 3.41, 17.079], [1.98, 3.626, 14.572], [2.786, 3.808, 15.797], [1.631, 6.895, 17.164], [3.17, 5.472, 15.861], [9.211, 3.037, 20.433], [6.616, 3.564, 17.14], [9.611, 8.394, 18.74], [9.77, -0.673, 18.068], [5.508, 8.837, 15.916], [4.245, 8.393, 16.577], [9.025, 3.168, 13.009], [2.151, 6.738, 15.759], [10.529, 4.735, 13.418], [3.758, 1.545, 18.797], [8.779, -0.556, 16.951], [4.023, 3.289, 20.624], [7.858, 2.976, 16.373], [7.425, 1.826, 15.533], [4.389, 7.146, 17.497]]}, "notes_on_the_results": {"known_limit": "Where our DFT code holds a lanthanide's 4f shell in the core, it uses pslibrary's PAW files with an added f projector. That projector was set by agreement with VASP, so a repeat in VASP isn't wholly independent. "}, "run_times": ["melt and quench of 2 cells with the learned potential PET-MAD, 64 runs (170 atoms): 2,153 to 7,219 s each on 4 vCPUs (AMD EPYC, Intel Xeon).", "r²SCAN relaxation in our DFT code, 128 runs (170 atoms): 154 to 1,458 s each on 16 vCPUs (AMD EPYC, Intel Xeon).", "HSE06 single point in our DFT code, 4 runs (170 atoms): 589 to 889 s each on 16 vCPUs (AMD EPYC, Intel Xeon)."]}